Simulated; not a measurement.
{"formula": "PmScNpO6", "space_group": "P-31c", "property": "refractive index and optical absorption", "method": {"name": "r²SCAN by independent particles, moved to HSE06's gap, without excitons, local fields, phonons or spin–orbit coupling", "program": "our DFT code", "known_error": "We have no test on magnets or with 4f electrons held in the core, and in our tests on 54 other crystals with direct gaps over 1.2 eV, it missed the refractive index measured below the gap by 3% on average."}, "notes": ["Spin–orbit coupling, which is left out, splits a partly filled f shell, and may change the gap and this spectrum markedly.", "The onsets share the error of HSE06's gap. We have no test on such magnets, and in our tests on four magnetic dioxides of actinides HSE06 missed the measured gap by 0.3 eV on average.", "Coordinates of k are in the reciprocal axes of the conventional cell.", "The remaining notes are on the crystal's structure and ground state.", "Pm is calculated as trivalent, with its 4f electrons held in the core, so their moment and levels are left out. Its PAW file is pslibrary's, regenerated with an added f projector that was set by agreement with VASP.", "A partly filled 5f shell has several states in r²SCAN, and a calculation can end in one that is up to 0.1 eV per atom above the lowest, with another gap and another ranking of the magnetic orders.", "The ground state's moments on neptunium are the spins alone, without the orbital moments that spin–orbit coupling brings. The real moments on neptunium, and their order, may be quite different, or they may vanish.", "r²SCAN puts the filled 5f levels of neptunium too high and the empty ones too low, so the real gap may be much wider than r²SCAN's, as it was by 1.5 to 2 eV in our tests of three dioxides.", "With spin–orbit coupling a gap in r²SCAN is usually too narrow, so it needn't be nearer the real one than the gap without.", "The ground state's values with spin–orbit coupling are our DFT code's without it, plus the changes that VASP finds in r²SCAN, since our DFT code can't add it with our PAW files that hold 4f electrons in the core.", "r²SCAN can choose the wrong magnetic order, or give one to a crystal that really has none."], "caution": "The crystal's structure or ground state is in some doubt; see the notes after the results.", "values": {"refractive_index_at_long_wavelengths": 2.04, "electronic_permittivity": 4.16, "refractive_index_at_589_nm": 2.09, "refractive_index_at_589_nm_by_polarisation": {"across c": 2.14, "along c": 1.99}, "birefringence_at_long_wavelengths": 0.139, "birefringence_at_589_nm": 0.152, "abbe_number": 29, "onset_of_direct_absorption_at_1_per_μm_eV": 3.97, "onset_above_band_gap_eV": 0.08, "onset_of_direct_absorption_at_10_per_μm_eV": 4.9, "direct_absorption_at_589_nm_per_μm": 0, "efficiency_of_an_ideal_solar_cell_0.5_μm_thick_by_direct_absorption_percent": 0.0}, "structure": {"cell": {"a": 5.523, "c": 9.819}, "sites": [["Pm", "2b", 0, 0, 0], ["Sc", "2c", "1/3", "2/3", 0.25], ["Np", "2d", "2/3", "1/3", 0.25], ["O", "12i", 0.0067, 0.3595, 0.6392]], "relaxed_in": "r²SCAN", "starting_structure": "a calculated one from the Alexandria database"}, "ground_state": {"method": "r²SCAN", "program": "our DFT code", "energy_above_hull_meV_per_atom": 10, "magnetic_order_without_4f_moments": "ferromagnetic", "kind_of_order_is_decided_in_this_method": false}, "notes_on_the_results": {"notes": ["Every transition is moved up by 1.77 eV, which makes the least direct gap 3.93 eV, as in HSE06. The band gap in HSE06 is 3.89 eV, and without phonons nothing is absorbed between the two.", "The transition across r²SCAN's least direct gap, at a point near k = (0.29, 0, 0), is forbidden or nearly so: its Kane energy 2|p|²/m is under 0.01 eV. The first transition at that point whose mean Kane energy is 1 eV or more lies 2.82 eV higher.", "Some polarisation reaches 1 per μm at 3.94 eV, and at 4.04 eV all of them do, a spread of 0.10 eV. By axis, it is first reached at 4.04 eV across c and 3.94 eV along c. In between, the strongest absorption falls back to 1.8 per μm, at 4.03 eV.", "Up to 11 eV, the mean ε₂, smoothed by 0.1 eV, has peaks of 3.5 at 5.5 eV, 4.1 at 6.9 eV and 5.1 at 8.3 eV.", "In a magnet one shift for all transitions is crude, and those within an ion's own shell, which colour many such crystals, are missing. With Np, spin–orbit coupling could lower the edge by anything from almost nothing to about 1.2 eV, and no value from this spectrum is corrected for that. If p, d or f levels of Np form a band edge, spin–orbit coupling mixes them, which can brighten a weak or forbidden transition, though not one that parity forbids, and can shrink the spread between polarisations. The 4f electrons of Pm are held in the core, so every transition from or to them is missing, and the real crystal can absorb light below these onsets. r²SCAN misplaces the f levels of Np, so the transitions from or to them are unreliable.", "The remaining notes are on the crystal's structure and ground state.", "The magnetic order is undecided, since the lowest states are too close to rank with confidence.", "The ground state's band edges weren't searched for again with spin–orbit coupling, so its gap with that may be too wide."]}, "run_times": {"this_property": ["Our DFT code, HSE06 single point with band energies, 2 runs (18 atoms, 48 k-points, bands at 4 k-points, spin-polarised): 2.0 to 4.3 min each on 16 vCPUs.", "Our DFT code, PBEsol+U single point, 2 runs (18 atoms, 12 k-points, spin-polarised): 14 to 16 s each on 4 vCPUs (Intel Xeon).", "Our DFT code, PBEsol+U search for the lowest filling of the orbitals (18 atoms, 12 k-points, spin-polarised, light settings): 2.5 min on 4 vCPUs (Intel Xeon).", "Our DFT code, r²SCAN single point with independent-particle optics, 2 runs (18 atoms, 196 k-points, spin-polarised): 43 s (1 k-point for the optics, 71 empty bands) and 6.5 min (100 empty bands, k·p interpolation between the k-points) on 16 vCPUs (Intel Xeon).", "Together these used 3.8 vCPU-hours."]}}